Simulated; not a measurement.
{"formula": "CaIrAs", "space_group": "Cmcm", "property": "plasma frequency and Fermi velocity", "method": {"name": "r²SCAN", "program": "The DFT code and BoltzTraP2 26.3.1", "known_error": "In our tests on 28 metals, its plasma frequencies missed the measured ones by 13% in the median and were mostly too high, most of all in the magnets Fe and FeSn, at 1.7 and 2.6 times the measured."}, "notes": ["BoltzTraP2 interpolated the bands from 2049 irreducible k-points. The sums over the Fermi surface are at 300 K, without spin–orbit coupling. The plasma frequency is Drude's, unscreened. All electrons are taken to have one mean free path λ, which isn't calculated. Correlations that make electrons heavier are left out."], "structure": {"cell": {"a": 3.738, "b": 10.729, "c": 5.677}, "sites": [["Ca", "4c", 0, 0.3145, 0.25], ["Ir", "4a", 0, 0, 0], ["As", "4c", 0, 0.5974, 0.25]], "relaxed_in": "r²SCAN", "starting_structure": "a calculated one from the Alexandria database"}, "values": {"plasma_frequency_eV": 3.2, "rms_fermi_velocity_1e5_m_per_s": 5.19, "resistivity_times_mean_free_path_1e-16_ohm_m2": 27.9, "lowest_plasma_frequency_eV": 2.24, "highest_plasma_frequency_eV": 3.84, "resistivity_times_mean_free_path_along_best_axis_1e-16_ohm_m2": 19.9, "resistivity_times_mean_free_path_along_worst_axis_1e-16_ohm_m2": 50.4}, "ground_state": {"method": "r²SCAN", "program": "dft", "energy_above_hull_meV_per_atom": 35, "magnetic_order": "none"}, "notes_on_the_results": {"notes": ["The plasma frequency is 3.84 eV along c, 3.30 along a and 2.24 along b, with a root mean square of 3.20. On their own k-mesh, these sums have 0.28 states per eV and atom at the Fermi level.", "The resistivity times λ is 19.9 × 10⁻¹⁶ Ω m² along c, 26.7 along a and 50.4 along b, with a harmonic mean of 27.9."]}, "run_times": {"this_property": ["r²SCAN single point with band energies (6 atoms, 384 k-points, bands at 122 k-points): 18 s on 4 vCPUs (AMD EPYC).", "r²SCAN single point with band energies, 6 runs (6 atoms, 384 k-points): from 8 s (bands at 302 k-points) to 21 s (bands at 2,049 k-points) on 16 vCPUs, summing to 77 s.", "BoltzTraP2, band interpolation and Boltzmann transport, 4 runs (6 atoms, 4 bands): from 9 s (302 irreducible k-points) to 37 s (2,049 irreducible k-points) on 4 vCPUs (AMD EPYC), summing to 66 s.", "Together these used 26 vCPU-minutes."]}}